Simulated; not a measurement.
{"formula": "SrCaH4", "space_group": "Pnma", "property": "band gap", "method": {"name": "HSE06, without phonons or spin–orbit coupling, but for the values that name the coupling", "program": "dft", "known_error": "In our tests on crystals other than halides to which it gave 4 to 6 eV, HSE06 missed 14 measured band gaps by 0.4 eV on average, nearly always too narrow, and 28 edges of absorption by as much, either way."}, "notes": ["HSE06's band edges were sought on its k-mesh, at points where the ground state's bands lie at or near their edges, and where its own levels pointed to a narrower gap. So a place that symmetry doesn't fix is usually taken from those bands, and is only rough.", "Coordinates of k are in the reciprocal axes of the conventional cell."], "structure": {"cell": {"a": 6.11, "b": 3.72, "c": 14.054}, "sites": [["Sr", "4c", 0.2366, 0.25, 0.0688], ["Ca", "4c", 0.2668, 0.25, 0.8104], ["H", "4c", 0.0169, 0.25, 0.9241], ["H", "4c", 0.0301, 0.25, 0.2274], ["H", "4c", 0.1271, 0.25, 0.6612], ["H", "4c", 0.156, 0.25, 0.4315]], "relaxed_in": "r²SCAN", "starting_structure": "a calculated one from the Alexandria database"}, "values": {"band_gap_eV": 4.06, "gap_type": "indirect", "valence_top_at": "Γ", "conduction_bottom_at": "near k = (0, 0.38, 0)", "least_direct_gap_eV": 4.43, "least_direct_gap_at": "Γ", "band_gap_with_spin_orbit_eV": 4.06}, "ground_state": {"method": "r²SCAN", "program": "dft", "energy_above_hull_meV_per_atom": 16, "band_gap_eV": 3.55, "magnetic_order": "none"}, "notes_on_the_results": {"notes": ["Spin–orbit coupling doesn't change the gap in r²SCAN on this structure, and so is taken not to change HSE06's."]}, "run_times": {"this_property": ["HSE06 single point with band energies (24 atoms, 20 k-points, bands at 7 k-points): 16 s on 16 vCPUs (Intel Xeon 6975P-C).", "r²SCAN+SOC single point with band energies (24 atoms, 30 k-points, with a search for the band edges over many further k-points): 9 s on 16 vCPUs (AMD EPYC).", "Together these used 6.7 vCPU-minutes.", "Of these, the runs added for a study of the band edges with spin–orbit coupling (methods run: r²SCAN+SOC) used 2.4 vCPU-minutes.", "A calculation may also rest on runs that weren't added for it."]}}